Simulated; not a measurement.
{"formula": "C30H18N4O6", "space_group": "P1", "property": "refractive index and optical absorption", "method": {"name": "r²SCAN+rVV10 by independent particles, moved to HSE06's gap, without excitons, local fields, phonons or spin–orbit coupling", "program": "dft", "known_error": "In our tests on three crystals of molecules or rare-gas atoms the refractive index was 6 to 9% too high, partly because their relaxed cells are denser than the measured ones."}, "notes": ["Local fields, which are strong in a molecule or a molecular ion, would lower the index most along its bonds, and can halve the birefringence, though they hardly changed a carbonate's.", "The onsets rest on HSE06's gap, which is too narrow in such crystals, and leave out excitons, which lower a real edge and so take back much of that error, or reverse it. In our two tests, that gap lay 0.3 and 0.4 eV above the measured edge of absorption.", "Coordinates of k are in the reciprocal axes of the conventional cell."], "caution": "The crystal's structure or ground state is in some doubt; see the notes after the results.", "structure": {"cell": {"a": 7.187, "b": 7.68, "c": 11.658, "alpha": 96.11, "beta": 105.14, "gamma": 107.3}, "sites": [["C", "1a", 0, 0, 0], ["C", "1a", 0.0221, 0.1655, 0.6167], ["C", "1a", 0.104, 0.673, 0.4633], ["C", "1a", 0.1251, 0.1434, 0.2068], ["C", "1a", 0.142, 0.6171, 0.268], ["C", "1a", 0.1689, 0.1699, 0.4519], ["C", "1a", 0.1905, 0.1931, 0.5773], ["C", "1a", 0.2249, 0.7104, 0.3867], ["C", "1a", 0.321, 0.1893, 0.2894], ["C", "1a", 0.342, 0.2035, 0.4106], ["C", "1a", 0.3179, 0.6712, 0.9311], ["C", "1a", 0.3366, 0.5272, 0.9881], ["C", "1a", 0.4288, 0.0057, 0.9276], ["C", "1a", 0.4482, 0.8561, 0.9849], ["C", "1a", 0.488, 0.5622, 0.1007], ["C", "1a", 0.5618, 0.1828, 0.9784], ["C", "1a", 0.6068, 0.891, 0.0969], ["C", "1a", 0.622, 0.7391, 0.153], ["C", "1a", 0.7225, 0.2144, 0.0855], ["C", "1a", 0.7526, 0.0737, 0.1449], ["C", "1a", 0.7983, 0.0851, 0.41], ["C", "1a", 0.7977, 0.7019, 0.8211], ["C", "1a", 0.8015, 0.8749, 0.7939], ["C", "1a", 0.8242, 0.1092, 0.5323], ["C", "1a", 0.8906, 0.6868, 0.9383], ["C", "1a", 0.905, 0.5471, 0.4195], ["C", "1a", 0.9056, 0.0286, 0.8858], ["C", "1a", 0.9444, 0.4857, 0.234], ["C", "1a", 0.949, 0.1082, 0.2408], ["C", "1a", 0.9691, 0.1171, 0.3662], ["H", "1a", 0.0408, 0.1864, 0.7129], ["H", "1a", 0.2253, 0.6387, 0.2028], ["H", "1a", 0.2035, 0.6467, 0.8439], ["H", "1a", 0.2355, 0.3858, 0.9474], ["H", "1a", 0.3431, 0.233, 0.641], ["H", "1a", 0.3101, 0.9769, 0.8417], ["H", "1a", 0.3794, 0.809, 0.4213], ["H", "1a", 0.4526, 0.2172, 0.2564], ["H", "1a", 0.4921, 0.2449, 0.477], ["H", "1a", 0.5005, 0.4484, 0.146], ["H", "1a", 0.5519, 0.2991, 0.9352], ["H", "1a", 0.6465, 0.045, 0.3452], ["H", "1a", 0.6924, 0.0873, 0.5649], ["H", "1a", 0.7417, 0.764, 0.2378], ["H", "1a", 0.7237, 0.8845, 0.7033], ["H", "1a", 0.8085, 0.5219, 0.4779], ["H", "1a", 0.8853, 0.5524, 0.9604], ["H", "1a", 0.9106, 0.1672, 0.8728], ["O", "1a", 0.0738, 0.7326, 0.6536], ["O", "1a", 0.114, 0.1536, 0.0871], ["O", "1a", 0.364, 0.8726, 0.6261], ["O", "1a", 0.6099, 0.5544, 0.6252], ["O", "1a", 0.7177, 0.3893, 0.7498], ["O", "1a", 0.8689, 0.3913, 0.1178], ["N", "1a", 0.1862, 0.7653, 0.5893], ["N", "1a", 0.7017, 0.5381, 0.7259], ["N", "1a", 0.8266, 0.4533, 0.3054], ["N", "1a", 0.9907, 0.8351, 0.0274]], "relaxed_in": "r²SCAN+rVV10", "starting_structure": "a measured one from the Crystallography Open Database"}, "values": {"refractive_index_at_long_wavelengths": 1.91, "electronic_permittivity": 3.64, "refractive_index_at_589_nm": 2.02, "refractive_index_at_589_nm_by_polarisation": {"at 24° from a": 1.81, "at 47° from c": 1.97, "at 44° from c": 2.26}, "birefringence_at_long_wavelengths": 0.335, "birefringence_at_589_nm": 0.441, "abbe_number": null, "onset_of_direct_absorption_at_1_per_μm_eV": 2.69, "onset_above_band_gap_eV": 0.05, "onset_of_direct_absorption_at_10_per_μm_eV": 2.87, "direct_absorption_at_589_nm_per_μm": 0, "efficiency_of_an_ideal_solar_cell_0.5_μm_thick_by_direct_absorption_percent": 7.5}, "ground_state": {"method": "r²SCAN+rVV10", "program": "dft", "energy_above_hull_meV_per_atom": 361, "magnetic_order": "none"}, "notes_on_the_results": {"notes": ["Every transition is moved up by 0.72 eV, which makes the least direct gap 2.68 eV, as in HSE06. The band gap in HSE06 is 2.64 eV, and without phonons nothing is absorbed between the two.", "The transition across r²SCAN+rVV10's least direct gap, at the zone-boundary point k = (0, 0.5, −0.5), is forbidden or nearly so: its Kane energy 2|p|²/m is under 0.01 eV. The first transition at that point whose mean Kane energy is 1 eV or more lies 2.17 eV higher.", "Some polarisation reaches 1 per μm at 2.68 eV, and at 2.87 eV all of them do, a spread of 0.19 eV. The first polarisation lies at 51° from a and the last at 42° from c, 88° apart.", "Up to 10 eV, the mean ε₂, smoothed by 0.1 eV, has 7 peaks, of which the lowest in energy and the most prominent are 1.3 at 2.9 eV, 2.9 at 4.2 eV, 7.7 at 5.1 eV and 2.0 at 7.4 eV.", "The mean index rises by 0.1428 from 656 to 486 nm, for an Abbe number of 7.2, which doesn't count, since the crystal absorbs at or near those wavelengths.", "Sunlight (AM1.5G) offers 4.6 mA/cm² above the band gap of 2.64 eV, of which a film 500 nm thick on a mirror, with no reflection at its front, absorbs 3.5. With only the radiative loss of a perfect absorber with that gap, a film's efficiency would be 7.5%.", "The remaining notes are on the crystal's structure and ground state.", "Its volume ends 7% smaller than in the measured structure from which it began. The calculation leaves out thermal and zero-point expansion.", "In our tests on crystals of molecules, so narrow a gap in r²SCAN+rVV10 was typically 25 to 40% narrower than HSE06's, which may itself be too narrow."]}, "run_times": {"this_property": ["HSE06 single point with band energies (58 atoms, 18 k-points, bands at 6 k-points): 70 s on 32 vCPUs (Intel Xeon).", "r²SCAN+rVV10 single point with independent-particle optics (58 atoms, 40 k-points, 238 bands, k·p interpolation between the k-points): 93 s on 16 vCPUs (Intel Xeon).", "r²SCAN+rVV10 single point with independent-particle optics (58 atoms, 40 k-points, 1 k-point for the optics, 76 empty bands): 1.8 min on 16 vCPUs (Intel Xeon).", "Together these used 91 vCPU-minutes."]}}